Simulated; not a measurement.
{"material": "amorphous Si₃N₄", "defect": "I in place of N", "method": "These results are calculated by density functional theory, in the hybrid HSE06 unless a key names another functional. The film is modelled by 6 periodic cells, with no surface, which were chosen from 32 for a low energy, a wide gap and few dangling bonds. First learned NEP potentials quenched them from the melt at about 20 K/ps and a chosen density, with springs against gas molecules, and the learned PET-MAD-S 1.6 annealed those. r²SCAN then aged each by keeping whichever of over 100 local disturbances lowered it, and r²SCAN+rVV10 relaxed it to zero stress. Plain r²SCAN then relaxed its atoms once more. Each site is a random N atom of a cell. The film only relaxes about the defect, and isn't melted or annealed with it, so an impurity that was there during growth may be bonded otherwise. Our plane-wave PAW DFT code relaxed each charge at fixed volume and spin, first in r²SCAN (500 eV) from distorted starts and from the neighbouring charges' structures, and then in HSE06 (450 eV) from the best of those, at Γ. Spin–orbit coupling and zero-point motion are left out. Charged cells have Kumagai and Oba's correction, and vertical levels that of Gake et al., both in our own code, with the film's dielectric constants from perturbation theory in r²SCAN, at Γ in one to three of its cells.", "known_error": "In our tests, mostly on vacancies, H and main-group guests in oxides and nitrides, a site's thermodynamic level in HSE06 moved by 0.05 eV in VASP at the same structures (root mean square), by 0.2 in a cell four times as large, and by 0.2 with 60% more starts, which moved a mean of six sites by 0.1. Most hardly moved, and a few by 1 eV or more. Those starts moved HSE06's vertical levels by 0.4 eV, and formation energies in both HSE06 and r²SCAN by 0.2, apart from two sites in Si₃N₄. Where we compared them, HSE06's gaps of such cells lay from about 1.5 eV under measured ones (SiO₂ and AlN) to about 1 over (Nb₂O₅), so whether a level near an edge is in a real film's gap isn't settled.", "check_against_measurements": "We found no measured level of an identified defect in an amorphous nitride. In HSE06, eleven vertical levels in amorphous oxides were 0.9 eV from measured absorption, photoemission and detrapping energies (root mean square), which misses our bar of 0.6, though an absorption also has the attraction that these leave out. The error in a change was 1.2 eV, against 2.1 for predicting none. HSE06's thermodynamic levels in two silicate glasses failed against redox potentials in melts: under 80% of pairs were in order, and changes were worse than predicting none. A melt compensates each charge and these cells don't, and the errors follow the defect's charge, by about 1 eV for each unit.", "warnings": ["Some of these results are doubtful; see the notes after them."], "definitions": "A level is the Fermi level at which two relaxed charges are equal in energy, whatever barrier lies between them. A vertical level keeps the atoms of its first charge, and has no attraction between electron and hole. Each method's edges are its own highest filled and lowest empty levels of the same cell with nothing added. They can be tail states, and they and the film's own traps can lie on the miscoordinated atoms that a fast quench leaves. U is the level at which a charge gains an electron less that at which it loses one. It is given only at sites where every carrier is on or beside the defect, so its mean needn't be the difference of the mean levels. A carrier counts as spread if under about half of it lies in a sphere of 15 atoms' volume. So small a cell can't hold a shallow, hydrogen-like state. A state with no unpaired electron is spin-restricted. Each method has its own state of each charge, which is the lowest that it found, except that one with a spread carrier has to be 0.7 eV lower to count, and one with a carrier trapped elsewhere 0.5 eV. Charges that weren't tried can be lower, as the film itself can trap further carriers. A bond is any contact within 0.45 Å of the covalent radii's sum that no third atom bridges at over 80°. Formation energies have the Fermi level at the method's own valence edge, and exchange atoms with solid I₂ and N₂ molecules. They leave out what the glass itself gained, where undoing the defect shows a gain. An atom's spin or share is that in its Voronoi cell.", "charges_tried": ["+2", "+1", "0", "−1"], "site": "6 of 6", "place_angstrom": [7.03, 9.1, 5.88], "bonds_of_the_N_that_was_there_in_r2scan": "Si at 1.73, Si at 1.76, Si at 1.76 Å", "the_host_cells_atoms_by_number_of_bonds_in_r2scan": {"N": {"2": 1, "3": 60, "4": 3}, "Si": {"4": 46, "5": 2}}, "structure_before_relaxing_made_from_the_r2scan_host": {"lattice_angstrom": [[10.866, -0.088, 0.295], [-0.088, 10.494, 0.04], [0.295, 0.04, 10.724]], "positions_angstrom": {"N1": [0.56, 8.47, 8.02], "N2": [6.77, 1.31, 4.65], "N3": [5.46, 4.02, 6.15], "N4": [11.08, 0.32, 6.67], "N5": [6.6, 5.44, 7.87], "N6": [0.58, 2.93, 6.94], "N7": [1.44, 10.17, 0.39], "N8": [7.88, 6.0, 10.3], "N9": [8.5, 2.17, 2.71], "N10": [9.16, 0.1, 4.57], "N11": [7.4, 5.54, 5.11], "N12": [8.8, 4.0, 6.97], "N13": [10.14, 1.67, 0.5], "N14": [2.56, 9.46, 6.2], "N15": [0.53, 8.18, 5.36], "N16": [10.78, 8.97, 2.85], "N17": [2.85, 3.93, 5.92], "N18": [7.27, 5.29, 2.46], "N19": [3.77, 9.6, 8.88], "N20": [6.74, 8.08, 8.52], "N21": [9.9, 2.83, 4.82], "N22": [2.49, 5.02, 10.79], "N23": [3.82, 8.86, 0.98], "N24": [2.73, 0.16, 2.77], "N25": [8.17, 10.1, 2.03], "N26": [4.64, 6.51, 2.17], "N27": [5.17, 9.72, 3.69], "N28": [9.37, 2.07, 8.68], "N29": [5.74, 4.02, 1.01], "N30": [5.74, 1.39, 2.04], "N31": [5.2, 10.49, 7.02], "N32": [3.22, 2.82, 1.86], "N33": [2.08, 2.42, 10.16], "N34": [2.97, 1.57, 7.5], "N35": [4.16, 4.04, 8.75], "N36": [0.48, 3.46, 2.01], "N37": [10.99, 0.88, 2.86], "N38": [0.36, 0.39, 8.91], "N39": [8.87, 3.8, 0.54], "N40": [10.94, 6.4, 10.22], "N41": [3.0, 8.14, 3.52], "N42": [2.31, 6.0, 8.01], "N43": [2.71, 6.46, 5.18], "N44": [4.73, 4.79, 3.91], "N45": [5.19, 7.09, 4.96], "N46": [8.89, 6.88, 6.83], "N47": [2.33, 7.55, 10.11], "N48": [9.02, 7.32, 1.6], "N49": [9.65, 6.61, 4.09], "N50": [7.68, 1.71, 10.8], "N51": [6.64, 2.66, 8.36], "N52": [9.05, 9.47, 7.54], "N53": [0.88, 6.53, 1.98], "N54": [0.31, 5.39, 5.89], "N55": [9.08, 8.6, 9.98], "N56": [6.46, 8.27, 0.68], "N57": [6.57, 10.36, 9.38], "N58": [4.82, 1.87, 10.21], "N59": [4.96, 6.52, 9.99], "N60": [7.26, 7.85, 3.43], "N61": [4.25, 1.96, 4.33], "N62": [1.7, 2.18, 4.42], "N63": [8.2, 1.24, 6.52], "Si64": [0.89, 9.34, 6.56], "Si65": [2.95, 9.13, 10.43], "Si66": [10.32, 6.74, 5.67], "Si67": [1.88, 3.47, 0.88], "Si68": [6.73, 0.32, 6.06], "Si69": [2.07, 5.41, 6.33], "Si70": [3.76, 9.37, 2.68], "Si71": [5.75, 5.49, 5.22], "Si72": [10.85, 1.45, 8.01], "Si73": [4.27, 3.53, 5.05], "Si74": [6.41, 1.53, 9.67], "Si75": [9.79, 2.87, 1.7], "Si76": [5.62, 3.99, 7.84], "Si77": [1.17, 6.35, 0.41], "Si78": [3.48, 2.45, 9.13], "Si79": [1.11, 10.22, 2.11], "Si80": [9.62, 10.22, 3.07], "Si81": [3.46, 5.54, 9.41], "Si82": [9.39, 6.96, 10.65], "Si83": [1.24, 7.14, 8.8], "Si84": [5.44, 9.52, 8.44], "Si85": [6.53, 6.42, 9.26], "Si86": [8.01, 6.3, 3.68], "Si87": [8.48, 1.75, 4.43], "Si88": [5.54, 5.07, 2.37], "Si89": [2.92, 1.78, 3.28], "Si90": [7.44, 4.7, 0.83], "Si91": [7.69, 8.43, 1.91], "Si92": [6.12, 8.46, 4.52], "Si93": [4.84, 7.47, 0.77], "Si94": [11.19, 2.34, 3.77], "Si95": [7.95, 5.44, 6.74], "Si96": [9.18, 2.37, 10.31], "Si97": [10.43, 7.3, 2.68], "Si98": [4.79, 2.54, 1.08], "Si99": [10.35, 3.78, 6.24], "Si100": [3.87, 6.66, 3.83], "Si101": [8.17, 2.56, 7.61], "Si102": [7.41, 8.99, 9.97], "Si103": [7.93, 8.29, 7.11], "Si104": [7.45, 1.14, 1.7], "Si105": [10.16, 9.35, 8.9], "Si106": [2.25, 8.09, 5.03], "Si107": [3.48, 10.44, 7.3], "Si108": [5.49, 0.96, 3.66], "Si109": [2.04, 2.47, 6.17], "Si110": [0.99, 1.05, 10.33], "Si111": [9.46, 0.06, 6.2], "I112": [7.03, 9.1, 5.88]}}, "gap_in_hse06_ev": 3.91, "gap_in_r2scan_ev": 3.02, "levels": [{"charges": "+2/+1", "above_valence_edge_in_hse06_ev": 0.42, "below_conduction_edge_in_hse06_ev": 3.5, "above_valence_edge_in_r2scan_ev": -0.36, "notes_on_hse06": ["Here a carrier lies mainly on the film's atoms beyond the defect's first neighbours at charge +1, in a trap that the film has anyway or that the defect made."]}, {"charges": "+1/0", "above_valence_edge_in_hse06_ev": 1.15, "below_conduction_edge_in_hse06_ev": 2.76, "above_valence_edge_in_r2scan_ev": 0.72, "notes_on_hse06": ["Here a carrier lies mainly on the film's atoms beyond the defect's first neighbours at charge +1, in a trap that the film has anyway or that the defect made."]}, {"charges": "0/−1", "above_valence_edge_in_hse06_ev": 2.26, "below_conduction_edge_in_hse06_ev": 1.65, "above_valence_edge_in_r2scan_ev": 1.32, "notes_on_hse06": ["Here the spin changes on the atoms beside the I, and hardly on the I itself."]}], "vertical_levels": [{"from_charge": "+2", "to_charge": "+1", "above_valence_edge_in_hse06_ev": 2.87, "below_conduction_edge_in_hse06_ev": 1.04}, {"from_charge": "−1", "to_charge": "0", "above_valence_edge_in_hse06_ev": 0.61, "below_conduction_edge_in_hse06_ev": 3.3}], "states_in_hse06": [{"charge": "+2", "unpaired_electrons": 0, "lowest_of_the_charges_tried_at_fermi_levels": "below 0.42 eV", "formation_energy_in_r2scan_ev": 6.92, "correction_included_in_hse06_ev": 1.27, "bonds_of_the_added_I": "Si at 2.42, N at 2.54, Si at 2.59 Å", "other_minima": [{"uncorrected_energy_over_this_in_hse06_ev": 0.13, "unpaired_electrons": 0}], "unpaired_electrons_tried_in_either_method": [0], "starts": {"HSE06": 2, "r²SCAN": 10}, "largest_force_ev_per_angstrom": 0.009, "relaxed_positions_of_atoms_that_moved_over_0.15_angstrom": {"N2": [6.69, 1.61, 4.79], "N5": [6.7, 5.24, 8.02], "N8": [7.97, 5.88, 10.45], "N10": [8.92, 0.03, 4.61], "N19": [3.61, 9.84, 8.88], "N20": [7.06, 7.73, 8.77], "N26": [4.41, 6.37, 2.02], "N31": [5.1, 10.84, 7.03], "N34": [2.85, 1.68, 7.5], "N39": [8.91, 3.73, 0.67], "N44": [4.77, 4.55, 3.8], "N45": [5.22, 6.86, 4.42], "N46": [9.05, 6.77, 6.94], "N51": [6.57, 2.45, 8.06], "N55": [9.12, 8.46, 9.85], "N57": [6.51, 10.22, 9.37], "N60": [7.39, 8.0, 3.59], "Si68": [6.48, 1.31, 6.47], "Si71": [5.78, 5.34, 4.99], "Si84": [5.25, 9.72, 8.36], "Si85": [6.62, 6.22, 9.41], "Si90": [7.5, 4.64, 0.98], "Si92": [5.92, 8.39, 4.27], "Si100": [3.69, 6.65, 3.63], "Si101": [8.3, 2.63, 7.66], "Si102": [7.33, 8.86, 10.03], "Si103": [8.54, 7.94, 8.0], "Si107": [3.33, 10.59, 7.26], "Si111": [9.31, 0.01, 6.24], "I112": [5.23, 7.93, 6.72]}}, {"charge": "+1", "unpaired_electrons": 1, "carriers": "some trapped elsewhere in the film", "lowest_of_the_charges_tried_at_fermi_levels": "above 0.42 eV and below 1.15 eV", "formation_energy_in_r2scan_ev": 6.55, "correction_included_in_hse06_ev": 0.52, "bonds_of_the_added_I": "Si at 2.44, Si at 2.59 Å", "atoms_with_most_spin": [{"atom": "Si71", "spin": 0.55, "from_the_added_atom_angstrom": 2.9, "bonds": "N at 1.69, N at 1.69, N at 1.74 Å"}], "unpaired_electrons_tried_in_either_method": [1], "starts": {"HSE06": 1, "r²SCAN": 21}, "largest_force_ev_per_angstrom": 0.046, "relaxed_positions_of_atoms_that_moved_over_0.15_angstrom": {"N3": [5.6, 3.11, 6.33], "N4": [10.88, 0.34, 6.67], "N5": [6.58, 5.27, 7.88], "N8": [7.94, 5.85, 10.37], "N10": [8.96, 0.05, 4.66], "N11": [7.29, 5.63, 5.19], "N14": [2.45, 9.6, 6.11], "N17": [3.03, 3.99, 5.92], "N19": [3.62, 9.83, 8.84], "N20": [7.02, 7.73, 8.74], "N26": [4.33, 6.26, 1.98], "N27": [5.12, 9.77, 3.48], "N28": [9.51, 2.13, 8.71], "N31": [5.1, 10.93, 7.04], "N34": [2.8, 1.68, 7.5], "N37": [10.9, 0.85, 2.98], "N41": [2.86, 8.27, 3.39], "N43": [2.73, 6.55, 5.06], "N44": [4.93, 4.52, 3.93], "N45": [5.16, 7.02, 4.2], "N46": [9.01, 6.79, 6.89], "N50": [7.77, 1.56, 10.79], "N51": [6.79, 2.67, 8.56], "N52": [8.93, 9.53, 7.65], "N55": [9.1, 8.44, 9.81], "N56": [6.42, 8.17, 0.78], "N57": [6.5, 10.23, 9.4], "N60": [7.44, 8.01, 3.58], "N63": [8.06, 1.44, 6.56], "Si68": [6.3, 1.52, 6.22], "Si70": [3.67, 9.46, 2.51], "Si71": [5.6, 5.65, 5.08], "Si73": [4.43, 3.4, 5.09], "Si76": [5.66, 3.82, 7.89], "Si80": [9.54, 10.17, 3.19], "Si84": [5.27, 9.82, 8.33], "Si85": [6.58, 6.2, 9.33], "Si92": [5.94, 8.47, 4.16], "Si93": [4.74, 7.37, 0.71], "Si100": [3.6, 6.74, 3.52], "Si101": [8.28, 2.67, 7.73], "Si102": [7.29, 8.84, 10.02], "Si103": [8.51, 7.96, 7.98], "Si107": [3.33, 10.61, 7.24], "Si111": [9.2, 0.11, 6.3], "I112": [5.29, 8.06, 6.63]}}, {"charge": "0", "unpaired_electrons": 0, "carriers": "on or beside the defect", "lowest_of_the_charges_tried_at_fermi_levels": "above 1.15 eV and below 2.26 eV", "formation_energy_in_r2scan_ev": 7.28, "bonds_of_the_added_I": "Si at 2.39 Å", "shortest_new_or_shortened_unbridged_contacts_between_the_films_cations": ["Si68–Si92 at 2.54 Å"], "other_minima": [{"uncorrected_energy_over_this_in_hse06_ev": 0.42, "unpaired_electrons": 0}], "unpaired_electrons_tried_in_either_method": [0, 2], "starts": {"HSE06": 2, "r²SCAN": 40}, "largest_force_ev_per_angstrom": 0.02, "relaxed_positions_of_atoms_that_moved_over_0.15_angstrom": {"N5": [6.75, 5.24, 8.07], "N8": [7.98, 5.92, 10.5], "N10": [9.02, 0.01, 4.58], "N11": [7.4, 5.72, 5.28], "N12": [8.75, 3.85, 6.87], "N14": [2.46, 9.61, 6.12], "N19": [3.54, 9.99, 8.94], "N20": [7.08, 7.73, 8.74], "N27": [5.13, 9.83, 3.57], "N31": [5.1, 10.67, 7.01], "N34": [2.9, 1.7, 7.45], "N42": [2.18, 5.88, 8.01], "N45": [5.28, 7.17, 4.7], "N46": [9.12, 6.65, 7.02], "N54": [0.34, 5.28, 5.77], "N55": [9.13, 8.47, 9.86], "N57": [6.45, 10.2, 9.38], "N59": [5.04, 6.39, 10.12], "N60": [7.4, 8.03, 3.57], "N63": [8.04, 1.01, 6.62], "Si68": [6.58, 0.23, 5.93], "Si84": [5.16, 9.65, 8.42], "Si85": [6.64, 6.23, 9.44], "Si86": [8.0, 6.4, 3.81], "Si90": [7.51, 4.65, 1.0], "Si92": [6.11, 8.69, 4.5], "Si101": [8.11, 2.42, 7.57], "Si103": [8.56, 7.86, 8.0], "Si107": [3.35, 10.59, 7.24], "Si111": [9.33, -0.05, 6.22], "I112": [4.57, 7.59, 7.37]}}, {"charge": "−1", "unpaired_electrons": 1, "carriers": "on or beside the defect", "lowest_of_the_charges_tried_at_fermi_levels": "above 2.26 eV", "formation_energy_in_r2scan_ev": 8.6, "correction_included_in_hse06_ev": -0.12, "bonds_of_the_added_I": "Si at 2.42, Si at 2.94 Å", "shortest_new_or_shortened_unbridged_contacts_between_the_films_cations": ["Si91–Si92 at 2.62 Å"], "atoms_with_most_spin": [{"atom": "Si71", "spin": 0.51, "from_the_added_atom_angstrom": 2.9, "bonds": "N at 1.68, N at 1.70, N at 1.78, I at 2.94 Å"}], "other_minima": [{"uncorrected_energy_over_this_in_hse06_ev": -0.23, "unpaired_electrons": 1, "carriers": "some trapped elsewhere in the film"}], "unpaired_electrons_tried_in_either_method": [1], "starts": {"HSE06": 2, "r²SCAN": 25}, "largest_force_ev_per_angstrom": 0.024, "relaxed_positions_of_atoms_that_moved_over_0.15_angstrom": {"N2": [6.76, 1.52, 4.57], "N3": [5.58, 3.05, 6.39], "N4": [10.82, 0.32, 6.64], "N5": [6.63, 5.25, 7.89], "N14": [2.39, 9.64, 6.13], "N17": [3.02, 4.0, 5.94], "N19": [3.58, 9.94, 8.91], "N20": [7.1, 7.79, 8.63], "N25": [8.14, 10.02, 2.16], "N26": [4.42, 6.33, 2.07], "N31": [5.08, 10.79, 6.99], "N34": [2.84, 1.7, 7.49], "N41": [2.94, 8.29, 3.47], "N42": [2.18, 5.91, 7.98], "N44": [4.92, 4.64, 4.02], "N45": [5.33, 7.18, 4.34], "N50": [7.76, 1.45, 10.79], "N51": [6.8, 2.67, 8.63], "N52": [8.92, 9.46, 7.64], "N54": [0.38, 5.36, 5.75], "N55": [9.12, 8.67, 10.13], "N57": [6.45, 10.19, 9.36], "N60": [7.17, 8.77, 5.75], "N63": [8.0, 1.38, 6.61], "Si64": [0.73, 9.39, 6.52], "Si68": [6.28, 1.44, 6.22], "Si71": [5.64, 5.77, 5.19], "Si73": [4.45, 3.44, 5.14], "Si74": [6.43, 1.38, 9.73], "Si76": [5.68, 3.82, 7.93], "Si84": [5.23, 9.67, 8.31], "Si85": [6.63, 6.29, 9.28], "Si91": [7.59, 8.36, 2.06], "Si92": [6.31, 8.56, 4.34], "Si100": [3.79, 6.82, 3.65], "Si101": [8.26, 2.63, 7.74], "Si107": [3.32, 10.6, 7.26], "Si111": [9.11, 0.05, 6.29], "I112": [4.55, 7.63, 7.2]}}], "notes_on_the_results": {"warnings": ["In Si₃N₄, in both HSE06 and r²SCAN, a longer search lowered a few sites of defects in place of N by 2 eV or more, as the network rebonded about them, so these formation energies are the least settled."]}}